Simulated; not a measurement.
{"formula": "InAlAs2", "space_group": "P-4m2", "property": "point defect", "of": {"defect": "Sn on In's site"}, "method": {"name": "r²SCAN+rVV10 supercell at one k-point, searched from several starting structures in PBEsol, corrected for its size, and set against HSE06's band edges", "program": "VASP 6.6.1, with our DFT code for the band edges and the permittivity, and pydefect 0.10.1 for the correction", "known_error": "Twenty donors' levels were 0.15 eV from measured ones on average, but the seven deeper than 0.1 eV were 0.4 off and the worst 1.4; formation energies were 0.5 eV off for Schottky and Frenkel pairs, nearly all in halides, and a like calculation of neutral oxygen vacancies was 0.8 eV off."}, "notes": ["Charges from +1 to −1 were calculated, in a supercell of 48 atoms whose images lie 11.0 Å apart. There, at one mean-value k-point, away from Γ, VASP relaxed eleven defect structures with PBEsol, and then, with r²SCAN+rVV10, the best at each charge that the defect held. A relaxation stops, often at its first step in the second functional, once it is predicted to gain under 4 meV more in the first or 8 meV in the second, and that gain is counted. One that runs out of steps may have up to 50 meV left. The size correction (after Kumagai and Oba) uses a static permittivity of 12.1 to 12.3 by axis.", "Only the nearest neighbours are listed, so longer bonds may be left out.", "The remaining notes are on the crystal's structure and ground state.", "The gap in r²SCAN+rVV10 is typically 20 to 30% too narrow, by our tests."], "caution": "The crystal's structure or ground state is in some doubt; see the notes after the results.", "structure": {"cell": {"a": 4.144, "c": 5.875}, "sites": [["In", "1a", 0, 0, 0], ["Al", "1c", 0.5, 0.5, 0.5], ["As", "2g", 0, 0.5, 0.2714]], "relaxed_in": "r²SCAN+rVV10", "starting_structure": "a calculated one, made by putting other elements into a structure from the Materials Project or the Crystallography Open Database and relaxing it with the learned potential PET-OMat"}, "values": {"host_band_gap_eV": 1.53, "stable_charges": [1, 0], "transition_levels": [{"charges": "+1/0", "above_valence_band_eV": 1.52, "below_conduction_band_eV": 0.01, "kind": "shallow donor"}], "formation_energy_with_fermi_level_at_valence_band_top_eV": {"+1": -0.63, "0": 0.89, "-1": 2.89}, "formation_energy_with_fermi_level_in_mid_gap_eV": 0.13, "growth_for_these_energies": {"favours_the_defect": "most", "chemical_potentials_from_elements_at_0_K_eV": {"Sn": -0.07, "In": -0.62}, "in_equilibrium_with": ["the phases into which the crystal would decompose, in its place", "solid InAs from the Materials Project", "solid SnAs from the Materials Project"]}}, "ground_state": {"method": "r²SCAN+rVV10", "program": "our DFT code", "energy_above_hull_meV_per_atom": 12, "magnetic_order": "none"}, "notes_on_the_results": {"notes": ["Aligned by the mean electrostatic potential, HSE06's valence-band top lies 0.19 eV below r²SCAN+rVV10's, and its conduction-band bottom 0.11 eV above r²SCAN+rVV10's, whose gap is 1.24 eV with the supercell's settings. Unless it is said below, a deep level stays put while those edges move, so its depth changes by that edge's shift.", "The level (+1/0) is shallow: no deeper state of its electron was found by a search that began in PBEsol, and a hydrogen-like model with a calculated band mass of 0.11 free-electron masses binds it by under 0.01 eV. No negative state was found to be stable in the gap (though the crossing (+1/−1) lies only 0.23 eV inside the conduction band).", "At a charge of +1, it has 4 As at 2.61 Å, where In had 4 As at 2.61 Å.", "At a charge of −1 it or the atoms near it can rearrange, but the best such structure that was found misses being stable by 0.47 eV where it comes nearest: it has 3 As at 2.64 to 2.69 Å, where In had 4 As at 2.61 Å (of which 1 As is now 3.29 Å away), and lies 1.1 Å off the site.", "These energies put the crystal 12 meV per atom above its competing phases of other formulas, which is within the functional's error, so it is taken as level with them, which narrows the chemical potentials' range or fixes them.", "With the Fermi level less than 0.63 eV above the valence-band top its energy is below zero, so it would form until it had pushed the Fermi level back.", "The remaining notes are on the crystal's structure and ground state.", "Another structure of this formula, one from Alexandria in space group I-42d, lies 12 meV per atom below the crystal."]}, "run_times": {"this_property": ["Our DFT code, r²SCAN single point, 2 runs (4 atoms): 4 s (96 k-points) and 5 s (392 k-points) on 4 vCPUs (AMD EPYC).", "Our DFT code, r²SCAN single point with band energies, 3 runs (4 atoms): from 3 s (96 k-points, bands at 14 k-points) to 5 s (96 k-points, bands at 78 k-points) on 4 vCPUs (AMD EPYC), summing to 12 s.", "Our DFT code, HSE06 single point with band energies (4 atoms, 245 k-points, bands at 4 k-points): 38 s on 16 vCPUs (AMD EPYC).", "Our DFT code, r²SCAN DFPT Γ-point phonons, permittivity and Born charges with their ground state (4 atoms, 216 k-points, 1,000-point k-mesh for the density and further k-points of its own for the field's response): 79 s on 4 vCPUs (Intel Xeon 6975P-C).", "pydefect, finite-size charge corrections, 11 runs: 2 to 4 s each on 4 vCPUs (AMD EPYC), summing to 34 s.", "Its runs, timed or not, include those on the perfect crystal, and any on an element, but not those behind its hull of competing phases."]}}